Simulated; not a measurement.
{"formula": "Sr5Pd2Ge", "space_group": "I4/mcm", "property": "magnetic ground state among collinear orders", "method": {"name": "r²SCAN", "program": "dft", "known_error": "On metals with no moment on V to Ni or in an f shell in our tests, it told rightly whether a magnet has a net moment or is an antiferromagnet in 4 of 7, gave moments to 7 of 18 that have no magnetic order, and made weak magnets' moments several times too large. Its competing phases and elements may have used any of our builds. Put on one zero, their energies agreed within 0.13 meV per atom in nine of ten, but about one magnetic run in fifty ended in another state."}, "notes": ["The moments are spins alone, and a site's is that within a sphere whose radius is about 0.4 of its atom's shortest bond.", "The polarisation is averaged over about 0.1 eV."], "caution": "Some of these results are doubtful; see the notes after them.", "values": {"magnetic_order": "ferromagnetic", "kind_of_order_is_decided_in_this_method": false, "net_moment_μB_per_formula_unit": 0.37, "magnetisation_T": 0.017, "site_moments_μB": {"Ge": 0.03}, "spin_polarisation_at_fermi_level_percent": 15, "list_of_orders": [{"order": "parallel spins", "energy_meV_per_magnetic_atom": 0}, {"order": "no moments", "energy_meV_per_magnetic_atom": 3.0}]}, "structure": {"cell": {"a": 8.19, "c": 15.124}, "sites": [["Sr", "4c", 0, 0, 0], ["Sr", "16l", 0.1732, 0.6732, 0.1414], ["Pd", "8h", 0.3817, 0.8817, 0], ["Ge", "4a", 0, 0, 0.25]], "relaxed_in": "r²SCAN", "starting_structure": "a calculated one from the Alexandria database"}, "ground_state": {"method": "r²SCAN", "program": "dft", "energy_above_hull_meV_per_atom": 33}, "notes_on_the_results": {"notes": ["By their coarse meshes of k-points, the list's energies can be several meV off.", "The magnetic order is undecided, since no order with opposed spins was tried. The values are for parallel spins. DFT often gives a metal weak moments that the real one lacks, so this one's may not be real.", "This is the lowest state found from two collinear starts. The list's distances and energies, per Sr or Ge atom, are from rougher runs with fewer k-points, on the structure relaxed from parallel spins. With the two compared states relaxed and with the full k-points, the best other state lies 2.6 meV per Sr or Ge atom higher."]}}